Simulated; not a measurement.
{"step": "SiBrI* → SiBr* + I*", "face": "C49-TiSi₂(021)", "about": "Part of a network of reactions for the thermal atomic layer deposition of TiSi2 on itself. The slab was cut from the crystal at rev-vdW-DF2's lattice (a = 3.537, b = 13.585, c = 3.572 Å), and is 8.6 Å thick, with its lowest 56% of atoms held and Si outermost. In rev-vdW-DF2 it had the lowest surface energy, by only 0.1%, of 34 endings of 9 low-index faces that aren't polar, each in its smallest cell, at chemical potentials midway between those of the film's equilibria with its two neighbouring solids. In rev-vdW-DF2's tests of this slab with Cl, CO and an adatom, a finer k-mesh than the energies' moved an energy of adsorption by up to 0.010 eV (0.7%), a wider cell (where the site was the same) by 0.01 eV (0.8%), and more held layers by 0.04 eV (3.3%), where the percentages are of those energies' mean size. By rev-vdW-DF2's static energies this ending would take up more Si even at the film's Si-poor limit, so a lone fragment here binds to a face that would probably be partly covered. The solid TiSi2 of a cycle's reactions is the usual form, against which this one's static energy is -0.015 eV an atom in rev-vdW-DF2. The film is taken to be this form of the crystal, though it may grow in another, or be amorphous.", "method": "Plane-wave PAW DFT in our DFT code. rev-vdW-DF2 made the structures and vibrations, from starts that learned potentials proposed, and r²SCAN+rVV10, optB88-vdW and RPBE are single points on those structures. optB88-vdW is close kin to rev-vdW-DF2, so their agreement shows little, and RPBE has no dispersion, so it binds large fragments too weakly. A star marks what is adsorbed. Each fragment is alone in its cell on a clean face, where a film that grows is crowded and rough. Energies are electronic, with no zero-point energy unless they say so. The slab is Ti30Si60, with its lowest 50 atoms held, in a cell of 1.36 nm² by 25 Å, with a dipole correction. Its k-mesh is 2×2 shifted for structures and 3×3 for energies, which are extrapolated from a Gaussian smearing of 0.2 eV. Each energy had a search for lower electronic states. rev-vdW-DF2's also tested for a magnet, and the other methods have spin only where it found one. Wavenumbers are with the slab held still, so by the reduced mass the stretch of a bond to one of its atoms is too low, by up to about half where that atom is much the lighter. Reactants and products are each at their lowest found, and apart, from runs that aren't among those timed here. Atoms count as bonded within 1.22 times the sum of their covalent radii plus 0.1 Å, and hollows of different stacking aren't told apart.", "search": "The learned potential PET-MAD began 18 scans and 40 guesses with the bonds half made, and refined the lowest, which it also tried at 24 other places. Another learned potential climbed from 32 copies of the lowest tops. DFT tried 3 of the lowest paths, and a lower one may exist. Moves between sites and conformers are taken to be faster than the step. One calculator jumped between all these structures, which is the likely cause of any warning on its trajectory's energy.", "known_errors": ["Against 15 barriers of small molecules on Ru, Rh, Ir and NiAl, derived from measurements (three are those of functionals that match molecular beams, one of them RPBE), the mean absolute error was 0.41 eV (46% of the mean size) in rev-vdW-DF2, 0.50 (55%) in r²SCAN+rVV10, 0.35 (39%) in optB88-vdW and 0.16 (18%) in RPBE. On average rev-vdW-DF2 put the 7 from the gas 0.56 eV (77%) too low, the 5 splittings on the surface 0.29 eV (31%) too low and the 3 recombinations 0.28 eV (22%) too high. In rev-vdW-DF2, 29 differences between them of over 0.2 eV (0.87 on average) were 58% off, and 86% had the right sign. So rev-vdW-DF2 missed our pass mark (0.2 eV and 25%, with differences under 50% off and 85% right in sign). RPBE met it. Trends between faces are barely tested. No measured case had a halogen, a precursor or a large ligand, or was on Mo or a silicide.", "A random 162 steps were searched again on PET-MAD alone, about three times as hard and from another seed. In rev-vdW-DF2 its top was over 0.1 eV lower (about 14% of a typical barrier) in 24, and that much higher in 11. Only 10 of the lower ones were converged saddles that lead to the products, and those were at most 0.5 eV lower.", "As a test of the program alone, VASP made r²SCAN+rVV10 single points on the same structures for 1099 steps of smaller fragments without spin. Its barriers differed from our DFT code's by a mean 0.004 eV (0.6% of their mean size), and by at most 0.03."], "outcome": "The top is a saddle that was converged on DFT's forces, with a negative curvature along its mode. DFT relaxations from its two sides gave the structures before and after it. Those could stop at 0.05 eV/Å, so either may be a shelf and no true minimum.", "top_above_the_reactants_eV": {"rev-vdW-DF2": 0.0, "r²SCAN+rVV10": 0.01, "optB88-vdW": 0.0, "RPBE": 0.01, "range": "0.01 eV, of values near zero (0.01 eV without RPBE)"}, "reaction_energy_eV": {"rev-vdW-DF2": -0.86, "r²SCAN+rVV10": -1.05, "optB88-vdW": -0.79, "RPBE": -0.98, "range": "0.26 eV, 28% of their mean size (0.26 eV without RPBE)", "signs": "agree"}, "rates": {"about": "By transition-state theory, at kT/h over the highest in free energy of the top and the two sides, with no tunnelling, diffusion or count of equivalent paths. Where two fragments meet, a constant is per site, and is to be multiplied by both coverages. The adsorbate's atoms vibrate harmonically on a rigid slab, with imaginary modes and those under 50 cm⁻¹ raised to that, which understates the entropy of what is loosely bound.", "°C": [200, 300, 400], "forward": {"rev-vdW-DF2_zero_point_change_to_the_top_eV": 0.0, "rev-vdW-DF2_prefactor_over_the_top_at_300_°C_per_s": "1.4e+12", "log10_rate_constant_per_s": {"rev-vdW-DF2": [12.1, 12.1, 12.1], "r²SCAN+rVV10": [12.0, 12.1, 12.1], "optB88-vdW": [12.2, 12.2, 12.2], "RPBE": [12.0, 12.0, 12.1], "range": [0.2, 0.2, 0.1], "range_without_RPBE": [0.2, 0.1, 0.1]}}, "backward": {"rev-vdW-DF2_zero_point_change_to_the_top_eV": 0.0, "rev-vdW-DF2_prefactor_over_the_top_at_300_°C_per_s": "2.1e+12", "log10_rate_constant_per_s": {"rev-vdW-DF2": [3.1, 4.7, 5.8], "r²SCAN+rVV10": [1.0, 3.0, 4.4], "optB88-vdW": [3.9, 5.4, 6.4], "RPBE": [1.8, 3.6, 4.9], "range": [2.9, 2.4, 2.0], "range_without_RPBE": [2.9, 2.4, 2.0]}}}, "in_rev-vdW-DF2": {"apart": {"SiBrI*": "Si to 1 Si and 1 Ti; I to 1 Si and 1 Ti", "I*": "I to 1 Si and 1 Ti", "SiBr*": "Si to 4 Si and 2 Ti"}, "along_the_path": {"before": {"eV_against_the_top_on_the_structures_mesh": 0.0, "parting_Si2–I3_Å": 2.93, "bonded": "Si to 1 Si and 1 Ti; I to 1 Si and 1 Ti"}, "top": {"eV_against_the_top_on_the_structures_mesh": 0.0, "parting_Si2–I3_Å": 3.21, "bonded": "Si to 1 Si and 1 Ti; I to 1 Si and 1 Ti"}, "after": {"eV_against_the_top_on_the_structures_mesh": -0.85, "parting_Si2–I3_Å": 5.36, "bonded": "Si to 4 Si and 2 Ti; I to 1 Si and 1 Ti"}}, "at_the_top": {"bonds_to_the_slab_Å": {"Si2–Si(s)": [2.34], "Si2–Ti(s)": [2.46], "I3–Si(s)": [2.61], "I3–Ti(s)": [2.97]}, "own_bonds_Å": {"Br1–Si2": 2.24}, "bader_charge_e": -0.46, "bader_charges_e": {"Br1": -0.62, "Si2": 0.55, "I3": -0.39}, "work_function_eV": {"clean": 4.95, "with_it": 4.74}, "d_band_centre_of_the_bonded_atoms_when_clean_eV": 1.01, "largest_move_of_a_slab_atom_Å": 0.36, "wavenumbers_cm-1": "4 30 37 64 83 115 136 255 456", "structure_Å": "Br1 0.00 0.00 3.28; Si2 0.56 -0.27 1.13; I3 2.75 -2.57 1.64; Ti(s) 1.19 0.63 -1.07; Si(s) -0.78 -1.60 -0.24; Ti(s) 3.79 -1.72 -1.00; Si(s) 1.99 -3.83 -0.51"}}, "doubts": ["Some of these results are doubtful; see the notes after them."], "notes_on_the_results": {"doubts": ["On a rigid slab the saddle has no imaginary mode, so its lowest one is left out of the rates."]}, "run_times": ["a search for a fragment's poses with the learned potential PET-MAD (93 atoms): 535 s on 16 vCPUs (AMD EPYC).", "a search for a step's saddles with the learned potential PET-MAD (93 atoms): 921 s on 16 vCPUs (AMD EPYC).", "rev-vdW-DF2 search for a saddle and its ends in our DFT code, with the learned potential PET-MAD choosing the steps, 2 runs (93 atoms): 344 to 1,116 s each on 16 vCPUs (AMD EPYC, Intel Xeon).", "rev-vdW-DF2 relaxation of a slab in our DFT code (90 atoms): 52 s on 16 vCPUs (Intel Xeon).", "rev-vdW-DF2 single point on a slab in our DFT code, with a search for lower electronic states, 3 runs (90 to 93 atoms): 31 to 325 s each on 16 vCPUs (AMD EPYC, Intel Xeon).", "r²SCAN+rVV10 single point on a slab in our DFT code, with a search for lower electronic states, 2 runs (90 to 93 atoms): 119 to 193 s each on 16 vCPUs (AMD EPYC).", "optB88-vdW single point on a slab in our DFT code, with a search for lower electronic states, 2 runs (90 to 93 atoms): 33 to 44 s each on 16 vCPUs (AMD EPYC, Intel Xeon).", "RPBE single point on a slab in our DFT code, with a search for lower electronic states, 2 runs (90 to 93 atoms): 44 to 145 s each on 16 vCPUs (AMD EPYC, Intel Xeon).", "searches for saddles and their ends with a learned potential, and not DFT (93 atoms): 16 s on one shared H100.", "rev-vdW-DF2 force constants of an adsorbate by finite differences in our DFT code (93 atoms): 318 s on 16 vCPUs (Intel Xeon)."]}